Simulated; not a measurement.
{"formula": "Ca10(PO4)6Se", "space_group": "P-3", "property": "band gap", "method": {"name": "HSE06, without phonons or spin–orbit coupling, but for the values that name the coupling", "program": "dft"}, "structure": {"cell": {"a": 9.497, "c": 6.827}, "sites": [["Ca", "2d", "1/3", "2/3", 0.0124], ["Ca", "2d", "1/3", "2/3", 0.5204], ["Ca", "6g", 0.0128, 0.2626, 0.7496], ["P", "6g", 0.029, 0.4002, 0.2511], ["O", "6g", 0.0704, 0.3069, 0.4043], ["O", "6g", 0.0993, 0.3902, 0.0525], ["O", "6g", 0.1159, 0.5838, 0.302], ["O", "6g", 0.1569, 0.6734, 0.7551], ["Se", "1a", 0, 0, 0]], "relaxed_in": "r²SCAN", "starting_structure": "a measured one from the Crystallography Open Database"}, "values": {"band_gap_eV": 4.97, "gap_type": "direct", "valence_top_at": "Γ", "conduction_bottom_at": "Γ", "least_direct_gap_eV": 4.97, "band_gap_with_spin_orbit_eV": 4.88}, "ground_state": {"method": "r²SCAN", "program": "dft", "energy_above_hull_meV_per_atom": 0, "band_gap_eV": 4.19, "magnetic_order": "none"}, "notes_on_the_results": {"notes": ["The gap with spin–orbit coupling is HSE06's, less the 0.09 eV that the coupling takes from the gap in r²SCAN on this structure."], "on_the_method": {"known_error": "In our tests on crystals other than halides to which it gave 4 to 6 eV, HSE06 missed 14 measured band gaps by 0.4 eV on average, nearly always too narrow, and 28 edges of absorption by as much, either way."}}, "run_times": {"this_property": ["HSE06 single point with band energies (41 atoms, 12 k-points, bands at 1 k-point): 35 s on 16 vCPUs (AMD EPYC).", "r²SCAN+SOC single point with band energies (41 atoms, 24 k-points, with a search for the band edges over many further k-points): 40 s on 16 vCPUs (AMD EPYC).", "Together these used 20 vCPU-minutes.", "Of these, the runs added for a study of the band edges with spin–orbit coupling (methods run: r²SCAN+SOC) used 11 vCPU-minutes.", "A calculation may also rest on runs that weren't added for it."]}}